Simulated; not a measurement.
{"series": "Core levels of the products of the adsorption of compounds of W on bare Mo(110)", "what_changes": "the ligands", "about": "These values are gathered from the members' own records, and the series may have further members that aren't given here. A pair of members is compared in the methods that have both. The methods disagree on it if two put it in opposite orders, each by more than any stated margin, and it's otherwise too close to tell if one is within that margin. Signs are counted likewise. A percentage is null where the mean size is within the margin. Agreement between methods doesn't show that they're right.", "quantities": [{"quantity": "W 4f7/2 binding energy from the Fermi level, in eV", "methods_and_checks": ["Plane-wave PAW DFT in VASP 6.6.1, as the difference of total energies with and without a core hole, corrected on a surface for the hole's periodic images. Each functional takes the same structure, which r²SCAN+rVV10 in our DFT code relaxed, mostly from a learned potential's proposal. Each element's binding energies are tied to one measured line, so the functionals' agreement on their size shows little, and it's their changes between members that test them. The runs have a frozen core, and on our test molecules r²SCAN's 2p shifts of Al, Si, P and S were on average 6 to 7% larger than all-electron PySCF's, by up to 0.6 eV, and some metals' were off by as large a share or more. A small shift whose initial- and final-state parts nearly cancel can be off by a larger one. A member with unlike atoms of an element gives the sort that its note names. Unless the quantity names an element, that atom can be of another element from one member to the next, as the one that binds comes first. Outside metals each face has its own zero, its vacuum level, so a change of binding energy between faces includes that of their potentials, and spectra wouldn't show it as it stands. Members can differ in their site and coverage, and their own records have the known errors."], "members": [{"member": "WOCl4", "note": "4f7/2 of W in Cl3OW, bonded to O and 3 Cl, and to 2 Mo of the surface; its sort is unchecked against measurements", "r²SCAN": 32.06, "RPBE": 31.99, "PBEsol": 31.98}, {"member": "WCl5", "note": "4f7/2 of W in ClW, bonded to Cl, and to 4 Mo of the surface; its sort is unchecked against measurements", "r²SCAN": 30.94, "RPBE": 30.95, "PBEsol": 30.97}, {"member": "WCl6", "note": "4f7/2 of W in Cl2W, bonded to 2 Cl, and to 4 Mo of the surface; its sort is unchecked against measurements", "r²SCAN": 31.15, "RPBE": 31.16, "PBEsol": 31.17}, {"member": "W(NtBu)2(NMe2)2", "note": "4f7/2 of W in C10H24N3W, bonded to 3 N, and to Mo of the surface; its sort is unchecked against measurements", "r²SCAN": 31.94, "RPBE": 31.86, "PBEsol": 31.83}], "agreement": {"margin": 0.1, "all methods": {"on_each_member's_sign": {"agree": 4, "disagree": 0}, "on_each_pair's_order": {"agree": 6, "disagree": 0}}, "RPBE against r²SCAN": {"on_each_member's_sign": {"agree": 4, "disagree": 0}, "on_each_pair's_order": {"agree": 6, "disagree": 0}, "mean_difference": -0.0325, "mean_absolute_difference_as_percent_of_the_mean_size": 0.1, "mean_absolute_difference_in_changes_between_members_as_percent_of_their_mean_size": 8.4}, "PBEsol against r²SCAN": {"on_each_member's_sign": {"agree": 4, "disagree": 0}, "on_each_pair's_order": {"agree": 6, "disagree": 0}, "mean_difference": -0.035, "mean_absolute_difference_as_percent_of_the_mean_size": 0.2, "mean_absolute_difference_in_changes_between_members_as_percent_of_their_mean_size": 12.5}}}, {"quantity": "shift of the named atom's line from the free molecule's, in eV", "methods_and_checks": ["Plane-wave PAW DFT in VASP 6.6.1, as the difference of total energies with and without a core hole, corrected on a surface for the hole's periodic images. Each functional takes the same structure, which r²SCAN+rVV10 in our DFT code relaxed, mostly from a learned potential's proposal. Each element's binding energies are tied to one measured line, so the functionals' agreement on their size shows little, and it's their changes between members that test them. The runs have a frozen core, and on our test molecules r²SCAN's 2p shifts of Al, Si, P and S were on average 6 to 7% larger than all-electron PySCF's, by up to 0.6 eV, and some metals' were off by as large a share or more. A small shift whose initial- and final-state parts nearly cancel can be off by a larger one. A member with unlike atoms of an element gives the sort that its note names. Unless the quantity names an element, that atom can be of another element from one member to the next, as the one that binds comes first. Outside metals each face has its own zero, its vacuum level, so a change of binding energy between faces includes that of their potentials, and spectra wouldn't show it as it stands. Members can differ in their site and coverage, and their own records have the known errors."], "members": [{"member": "WOCl4", "note": "4f7/2 of W in Cl3OW, bonded to O and 3 Cl, and to 2 Mo of the surface; counted from free WOCl4's W bonded to O and 4 Cl; its sort is unchecked against measurements", "r²SCAN": -6.2, "RPBE": -5.98, "PBEsol": -5.69}, {"member": "WCl6", "note": "4f7/2 of W in Cl2W, bonded to 2 Cl, and to 4 Mo of the surface; counted from free WCl6's W bonded to 6 Cl; its sort is unchecked against measurements", "r²SCAN": -7.38, "RPBE": -7.04, "PBEsol": -6.71}, {"member": "W(NtBu)2(NMe2)2", "note": "4f7/2 of W in C10H24N3W, bonded to 3 N, and to Mo of the surface; counted from free W(NtBu)2(NMe2)2's W bonded to 4 N; its sort is unchecked against measurements", "r²SCAN": -1.57, "RPBE": -1.55, "PBEsol": -1.29}], "agreement": {"margin": 0.1, "all methods": {"on_each_member's_sign": {"agree": 3, "disagree": 0}, "on_each_pair's_order": {"agree": 3, "disagree": 0}}, "RPBE against r²SCAN": {"on_each_member's_sign": {"agree": 3, "disagree": 0}, "on_each_pair's_order": {"agree": 3, "disagree": 0}, "mean_difference": 0.193, "mean_absolute_difference_as_percent_of_the_mean_size": 3.8, "mean_absolute_difference_in_changes_between_members_as_percent_of_their_mean_size": 5.5}, "PBEsol against r²SCAN": {"on_each_member's_sign": {"agree": 3, "disagree": 0}, "on_each_pair's_order": {"agree": 3, "disagree": 0}, "mean_difference": 0.487, "mean_absolute_difference_as_percent_of_the_mean_size": 9.6, "mean_absolute_difference_in_changes_between_members_as_percent_of_their_mean_size": 6.7}}}, {"quantity": "Cl 2p3/2 binding energy from the Fermi level, in eV", "methods_and_checks": ["Plane-wave PAW DFT in VASP 6.6.1, as the difference of total energies with and without a core hole, corrected on a surface for the hole's periodic images. Each functional takes the same structure, which r²SCAN+rVV10 in our DFT code relaxed, mostly from a learned potential's proposal. Each element's binding energies are tied to one measured line, so the functionals' agreement on their size shows little, and it's their changes between members that test them. The runs have a frozen core, and on our test molecules r²SCAN's 2p shifts of Al, Si, P and S were on average 6 to 7% larger than all-electron PySCF's, by up to 0.6 eV, and some metals' were off by as large a share or more. A small shift whose initial- and final-state parts nearly cancel can be off by a larger one. A member with unlike atoms of an element gives the sort that its note names. Unless the quantity names an element, that atom can be of another element from one member to the next, as the one that binds comes first. Outside metals each face has its own zero, its vacuum level, so a change of binding energy between faces includes that of their potentials, and spectra wouldn't show it as it stands. Members can differ in their site and coverage, and their own records have the known errors."], "members": [{"member": "WOCl4", "note": "2p3/2 of Cl, bonded to 3 Mo of the surface; its sort is unchecked against measurements", "r²SCAN": 199.36, "RPBE": 199.39, "PBEsol": 199.44}, {"member": "WCl5", "note": "2p3/2 of Cl, bonded to 3 Mo of the surface; its sort is unchecked against measurements", "r²SCAN": 199.36, "RPBE": 199.4, "PBEsol": 199.45}, {"member": "WCl6", "note": "2p3/2 of Cl, bonded to 3 Mo of the surface; its sort is unchecked against measurements", "r²SCAN": 199.35, "RPBE": 199.38, "PBEsol": 199.43}], "agreement": {"margin": 0.1, "all methods": {"on_each_member's_sign": {"agree": 3, "disagree": 0}, "on_each_pair's_order": {"agree": 0, "disagree": 0, "too_close_to_tell": 3}}, "RPBE against r²SCAN": {"on_each_member's_sign": {"agree": 3, "disagree": 0}, "on_each_pair's_order": {"agree": 0, "disagree": 0, "too_close_to_tell": 3}, "mean_difference": 0.0333, "mean_absolute_difference_as_percent_of_the_mean_size": 0.0, "mean_absolute_difference_in_changes_between_members_as_percent_of_their_mean_size": null}, "PBEsol against r²SCAN": {"on_each_member's_sign": {"agree": 3, "disagree": 0}, "on_each_pair's_order": {"agree": 0, "disagree": 0, "too_close_to_tell": 3}, "mean_difference": 0.0833, "mean_absolute_difference_as_percent_of_the_mean_size": 0.0, "mean_absolute_difference_in_changes_between_members_as_percent_of_their_mean_size": null}}}, {"quantity": "shift from the substrate's own line, of a surface atom that the species has changed, in eV", "methods_and_checks": ["Plane-wave PAW DFT in VASP 6.6.1, as the difference of total energies with and without a core hole, corrected on a surface for the hole's periodic images. Each functional takes the same structure, which r²SCAN+rVV10 in our DFT code relaxed, mostly from a learned potential's proposal. Each element's binding energies are tied to one measured line, so the functionals' agreement on their size shows little, and it's their changes between members that test them. The runs have a frozen core, and on our test molecules r²SCAN's 2p shifts of Al, Si, P and S were on average 6 to 7% larger than all-electron PySCF's, by up to 0.6 eV, and some metals' were off by as large a share or more. A small shift whose initial- and final-state parts nearly cancel can be off by a larger one. A member with unlike atoms of an element gives the sort that its note names. Unless the quantity names an element, that atom can be of another element from one member to the next, as the one that binds comes first. Outside metals each face has its own zero, its vacuum level, so a change of binding energy between faces includes that of their potentials, and spectra wouldn't show it as it stands. Members can differ in their site and coverage, and their own records have the known errors."], "members": [{"member": "WOCl4", "note": "3d5/2 of surface Mo bonded to 10 Mo, and to O of the species; its sort is unchecked against measurements", "r²SCAN": 0.06, "RPBE": 0.03, "PBEsol": 0.02}, {"member": "WCl5", "note": "3d5/2 of surface Mo bonded to 10 Mo, and to W of the species; its sort is unchecked against measurements", "r²SCAN": -0.42, "RPBE": -0.42, "PBEsol": -0.43}, {"member": "WCl6", "note": "3d5/2 of surface Mo bonded to 10 Mo, and to Cl of the species; its sort is unchecked against measurements", "r²SCAN": -0.15, "RPBE": -0.16, "PBEsol": -0.16}, {"member": "W(NtBu)2(NMe2)2", "note": "3d5/2 of surface Mo bonded to 10 Mo, and to N of the species; its sort is unchecked against measurements", "r²SCAN": -0.04, "RPBE": -0.06, "PBEsol": -0.06}], "agreement": {"margin": 0.1, "all methods": {"on_each_member's_sign": {"agree": 2, "disagree": 0, "too_close_to_tell": 2}, "on_each_pair's_order": {"agree": 4, "disagree": 0, "too_close_to_tell": 2}}, "RPBE against r²SCAN": {"on_each_member's_sign": {"agree": 2, "disagree": 0, "too_close_to_tell": 2}, "on_each_pair's_order": {"agree": 4, "disagree": 0, "too_close_to_tell": 2}, "mean_difference": -0.015, "mean_absolute_difference_as_percent_of_the_mean_size": 9.0, "mean_absolute_difference_in_changes_between_members_as_percent_of_their_mean_size": 6.5}, "PBEsol against r²SCAN": {"on_each_member's_sign": {"agree": 2, "disagree": 0, "too_close_to_tell": 2}, "on_each_pair's_order": {"agree": 4, "disagree": 0, "too_close_to_tell": 2}, "mean_difference": -0.02, "mean_absolute_difference_as_percent_of_the_mean_size": 11.9, "mean_absolute_difference_in_changes_between_members_as_percent_of_their_mean_size": 6.5}}}]}